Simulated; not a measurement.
{"formula": "Pt3Ga2Sn", "space_group": "P2_1/m", "property": "Mössbauer parameters", "of": {"nucleus": "119Sn"}, "method": {"name": "r²SCAN", "program": "dft", "known_error": "In our tests its isomer shifts missed 27 measured ones by 0.12 mm/s on average, and its splittings were typically a quarter off, and too large for tin(II)."}, "notes": ["The parameters are for atoms at rest. Velocities are for the γ ray of 23.87 keV. The splitting has the sign of eQVzz, for the excited level's tabulated quadrupole moment Q of −132 mb (Stone, IAEA, INDC(NDS)-0833, 2021).", "The isomer shift is against CaSnO₃ or SnO₂, from the density at the nucleus by a straight line that is fitted to the measured shifts of 27 sites. How well it ranks similar crystals hasn't been tested.", "Spin–orbit coupling is left out, which can move the gradients at and beside Pt and Sn. In our tests it moved some heavy elements' by next to nothing, and Bi's in Bi₂Se₃ by over half."], "values": {"sites": {"Sn": {"isomer_shift_mm_per_s": 1.73, "quadrupole_splitting_mm_per_s": -0.43, "Vzz_1e21_V_per_m2": 5.18, "asymmetry": 0.23, "Vzz_axis": "at 62° to its shortest bond (to Pt)"}}}, "structure": {"cell": {"a": 6.434, "b": 4.085, "c": 8.288, "beta": 93.32}, "sites": [["Pt", "2e", 0.1798, 0.25, 0.1835], ["Pt", "2e", 0.2003, 0.25, 0.8417], ["Pt", "2e", 0.2657, 0.25, 0.5129], ["Ga", "2e", 0.8074, 0.25, 0.9837], ["Ga", "2e", 0.9019, 0.25, 0.6245], ["Sn", "2e", 0.5762, 0.25, 0.2911]], "relaxed_in": "r²SCAN", "starting_structure": "a calculated one from the Alexandria database"}, "ground_state": {"method": "r²SCAN", "program": "dft", "energy_above_hull_meV_per_atom": 84, "magnetic_order": "none"}, "notes_on_the_results": {"notes": ["By Löwdin's projections, Sn's valence shell holds 1.42 s and 2.50 p electrons, of which the p orbital along the axis of Vzz holds 0.80 electrons, and the two across it 0.85 each on average. These counts move charge from anions to cations, so they compare only between sites with like neighbours, and to about 0.03 electron. In our tests an imbalance of under 0.2 electron followed the gradient poorly. In a few test crystals an s electron was worth about +3.6 mm/s of shift, and a p electron −0.4."]}, "run_times": {"this_property": ["r²SCAN single point with electric field gradients, 2 runs (12 atoms): 16 s (420 k-points) and 40 s (880 k-points) on 16 vCPUs (Intel Xeon).", "r²SCAN single point (12 atoms, 420 k-points): 39 s on 16 vCPUs (Intel Xeon).", "Together these used 25 vCPU-minutes."]}}